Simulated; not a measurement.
{"formula": "Ag3PdF6", "space_group": "Fmmm", "property": "altermagnetism and spin splitting", "method": {"name": "r²SCAN", "program": "dft", "known_error": "Its classing of a given order agreed with a second analysis for all 137 antiferromagnets in our tests, so it is as sure as the calculated order and structure."}, "notes": ["These values belong to the calculated collinear order, which may well not be the real one, and another order would have others.", "The remaining notes are on the crystal's structure and ground state.", "r²SCAN can choose the wrong magnetic order, or give one to a crystal that really has none."], "caution": "The crystal's structure or ground state is in some doubt; see the notes after the results.", "structure": {"cell": {"a": 6.893, "b": 8.18, "c": 10.862}, "sites": [["Ag", "4a", 0, 0, 0], ["Ag", "8f", 0.25, 0.25, 0.25], ["Pd", "4b", 0, 0, 0.5], ["F", "8h", 0, 0.263, 0], ["F", "16n", 0.2181, 0, 0.3655]], "relaxed_in": "r²SCAN", "starting_structure": "a calculated one from the Alexandria database"}, "values": {"is_altermagnet": false, "largest_spin_moment_within_a_sphere_μB": 0.69}, "ground_state": {"method": "r²SCAN", "program": "dft", "energy_above_hull_meV_per_atom": 66, "magnetic_order": "antiferromagnetic"}, "notes_on_the_results": {"notes": ["In the calculated order, spins are opposed in all of the Pd–Pd pairs at 5.35 Å and in all at 6.43 Å. The real crystal's pattern can be another.", "It isn't an altermagnet, since a translation takes one spin's atoms to the other's, which makes the two spins' bands the same at every k-point. None of the orders that were searched is one.", "The remaining notes are on the crystal's structure and ground state.", "Another structure of this formula, one from Alexandria in space group P2_1/c, lies 59 meV per atom below the crystal.", "Without a U, the gap in r²SCAN of a compound with moments on an open d shell can be several times too narrow."]}}